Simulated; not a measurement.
{"formula": "MgP4O11", "space_group": "P2_1/c", "property": "Seebeck coefficient against doping and temperature", "of": {"carriers": "electrons"}, "method": {"name": "Boltzmann equation at a constant relaxation time, on r²SCAN's bands with spin–orbit coupling", "program": "The DFT code and BoltzTraP2 26.3.1", "known_error": "In our only tests with gaps over 1 eV in r²SCAN, on three oxides and TiCoSb, whose gaps reach 2.2 eV, it fell short of all 14 measured coefficients, typically by a third. Our checks add no k-points between the lines that a note describes, so a value can occasionally be off by several times what they show, above all where many bands cross near an edge, as in a supercell."}, "notes": ["Each mass is that of one parabolic band with as many electrons and the same conductivity or Seebeck coefficient.", "The values without an axis are for grains of all orientations side by side. In so low a symmetry the axes are the conductivity's principal ones, which are found anew at each doping and temperature.", "While one sign of carrier conducts, the coefficient depends on how the relaxation time changes with energy, and not on its length. The second set of values has scattering in proportion to the density of states, which in doped crystals missed measurements by more, nearly always falling short, and sometimes had the wrong sign.", "The highest power factor is sought among the dopings of 10¹⁷ to 10²¹ per cm³ that give the coefficient the carriers' own sign, and leave the Fermi level within 0.5 eV of the gap.", "Doping only moves the Fermi level in the static crystal's bands, which is crude at 10²¹ per cm³. Phonon drag and polarons are left out, and whether the crystal can be so doped or so heated isn't calculated.", "The remaining notes are on the crystal's structure and ground state.", "The gap in r²SCAN is typically 20 to 30% too narrow, by our tests."], "structure": {"cell": {"a": 5.367, "b": 22.275, "c": 7.466, "beta": 110.93}, "sites": [["Mg", "4e", 0.0012, 0.114, 0.1343], ["P", "4e", 0.306, 0.5712, 0.8062], ["P", "4e", 0.3296, 0.1788, 0.5565], ["P", "4e", 0.3962, 0.5358, 0.2013], ["P", "4e", 0.4018, 0.1947, 0.9704], ["O", "4e", 0.0749, 0.5741, 0.6291], ["O", "4e", 0.095, 0.1559, 0.4023], ["O", "4e", 0.1946, 0.1811, 0.0504], ["O", "4e", 0.2101, 0.5467, 0.3011], ["O", "4e", 0.2281, 0.5448, 0.9723], ["O", "4e", 0.2599, 0.1941, 0.737], ["O", "4e", 0.344, 0.6624, 0.4775], ["O", "4e", 0.3442, 0.066, 0.2529], ["O", "4e", 0.4211, 0.6357, 0.8775], ["O", "4e", 0.4425, 0.0367, 0.7013], ["O", "4e", 0.4714, 0.2343, 0.5058]], "relaxed_in": "r²SCAN", "starting_structure": "a measured one from the Crystallography Open Database"}, "values": {"net_doping_per_cm3": [1e+18, 1e+19, 1e+20, 1e+21], "seebeck_coefficient_microvolt_per_K": {"300 K": [-420, -228, -76, null], "600 K": [-510, -314, -135, null], "900 K": [-561, -364, -176, null]}, "seebeck_coefficient_with_scattering_by_density_of_states_microvolt_per_K": {"300 K": [-375, -187, -50, null], "600 K": [-463, -268, -97, null], "900 K": [-513, -316, -133, null]}, "seebeck_coefficient_by_axis_microvolt_per_K": {"best conducting": {"300 K": [-421, -229, null, null], "600 K": [null, null, null, null], "900 K": [null, null, null, null]}, "second": {"300 K": [-420, -228, -77, null], "600 K": [-510, -314, -137, null], "900 K": [-564, -367, -180, null]}, "third": {"300 K": [-420, -228, -77, null], "600 K": [-510, -314, -136, null], "900 K": [-563, -366, -180, null]}}, "conductivity_over_relaxation_time_1e18_per_ohm_m_s": {"300 K": [0.049, 0.49, 4.8, null], "600 K": [0.048, 0.48, 4.7, null], "900 K": [0.046, 0.46, 4.5, null]}, "conductivity_over_relaxation_time_by_axis_1e18_per_ohm_m_s": {"best conducting": {"300 K": [0.054, 0.54, null, null], "600 K": [null, null, null, null], "900 K": [null, null, null, null]}, "second": {"300 K": [0.05, 0.5, 4.8, null], "600 K": [0.049, 0.49, 4.8, null], "900 K": [0.048, 0.47, 4.6, null]}, "third": {"300 K": [0.044, 0.44, 4.2, null], "600 K": [0.043, 0.42, 4.1, null], "900 K": [0.041, 0.41, 4.0, null]}}, "fermi_level_above_the_conduction_band_bottom_eV": {"300 K": [-0.06, 0.01, 0.13, null], "600 K": [-0.18, -0.05, 0.12, null], "900 K": [-0.31, -0.13, 0.09, null]}, "conductivity_mass_in_electron_masses": {"300 K": [0.57, 0.57, 0.59, null], "600 K": [0.59, 0.59, 0.6, null], "900 K": [0.61, 0.61, 0.62, null]}, "seebeck_mass_in_electron_masses": {"300 K": [0.57, 0.57, 0.57, null], "600 K": [0.57, 0.57, 0.57, null], "900 K": [0.56, 0.56, 0.56, null]}, "highest_power_factor_over_relaxation_time_1e10_W_per_m_K2_s": {"300 K": 3.2, "600 K": 8.5, "900 K": 14}, "doping_at_that_power_factor_per_cm3": {"300 K": 4e+19, "600 K": 1e+20, "900 K": 1e+20}, "seebeck_coefficient_at_that_power_factor_microvolt_per_K": {"300 K": -133, "600 K": -138, "900 K": -148}, "gap_of_these_bands_eV": 6.11}, "ground_state": {"method": "r²SCAN", "program": "dft", "energy_above_hull_meV_per_atom": 0, "magnetic_order": "none"}, "notes_on_the_results": {"notes": ["The bands have a gap of 6.11 eV, against a gap of 6.12 eV without spin–orbit coupling.", "The sums count the calculated bands' states within 1.2 eV of the band edges, with BoltzTraP2's limit on the Fermi function's argument (fd._FD_XMAX) set to 60. For the second set, our script finds the mean squared velocity at each energy in bins of 0.005 meV, on up to eight randomly shifted k-meshes.", "BoltzTraP2 interpolated the bands from 828 k-points that symmetry leaves distinct, and misses further points near the edges by about 1 meV. The crystal's lattice planes lie up to 22.3 Å apart, so each k-point near a band edge was put on a line of 16 across the zone, at right angles to those planes. As a check, the sums were repeated with lines of half as many, and with a Fourier series that is smoother from one line to the next, each time with other random shifts. That changes the given tables of Seebeck coefficients and conductivities by 4% or less, with a coefficient's size taken as at least 86 μV/K and at most 500. Any that it changes by over 5%, or doesn't give, is null, as is an axis's coefficient wherever its conductivity is. So is any mass or power factor that rests on one, or itself changes by over 10%, or whose best doping isn't settled.", "A Seebeck coefficient is also null where the Fermi level would lie over 0.5 eV beyond the gap, which wasn't calculated."]}, "run_times": {"this_property": ["r²SCAN+SOC single point with band energies, 4 runs (64 atoms, 15 k-points): from 30 s (bands at 5 k-points) to 3.1 min (bands at 71 k-points) on 16 vCPUs, summing to 7.4 min.", "r²SCAN+SOC single point with band energies, 7 runs (64 atoms, 15 k-points, bands at 97 k-points): 4.8 to 6.5 min each on 16 vCPUs (Intel Xeon), summing to 37 min.", "BoltzTraP2, band interpolation and Boltzmann transport, 3 runs (64 atoms, 32 bands): from 35 s (458 irreducible k-points) to 1.9 min (828 irreducible k-points) on 4 vCPUs (AMD EPYC), summing to 4.2 min.", "Together these used 12 vCPU-hours."]}}